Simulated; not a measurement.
{"property": "capture of carriers at a defect's level", "host": "wurtzite AlN", "formula": "AlN", "space_group": "P6_3mc", "defect": "Si on a site of Al next to Ti on a site of Al", "symbol": "Si_Al–Ti_Al", "level": "(+2/+1)", "series": ["Capture at the levels of Si_Al–Ti_Al in wurtzite AlN", "Capture at the (+2/+1) level of Si_Al in wurtzite AlN, alone and with a neighbouring defect", "Capture at the (+2/+1) level of Ti_Al in wurtzite AlN, alone and with a neighbouring defect"], "method": "Every value is calculated by DFT, and not measured, in our plane-wave PAW DFT code. Each is under its method's name: the screened hybrid HSE06; DD-r²SCAN, which is r²SCAN with a share of 1/ε∞ = 0.236 of unscreened exact exchange; the middle-range hybrid HISS; or plain r²SCAN, whose gap is too narrow. The cell has 160 sites, on r²SCAN's lattice, with one mean-value k-point and smooth cutoffs centred on 480 eV (HSE06 and HISS) and 510 eV (DD-r²SCAN and r²SCAN). Each charge's start came from a search of many sites, shapes and spins in r²SCAN and HSE06, on an earlier build. HSE06 relaxed those starts. To find two states that a downhill path joins, one charge's structure is then given the other charge and relaxed. Each method relaxed both states at those spins, and followed each along the line through the minima, with closed shells kept unpolarised. Lower electronic states were searched for at both minima's structures, and not at the other points. The points take a looser SCF tolerance than the default, which moved a test's energy by under 0.2 meV. Where the carrier leaves its orbital on the defect, the difference of the two curves is extended as a straight line. Levels have Kumagai and Oba's correction (Phys. Rev. B 89, 195205), and count from that method's own band edges. The ions beyond the cell are added, as a second vibration that a point charge displaces, to the relaxation energies, Huang–Rhys factors, light, barriers and cross-sections. Cross-sections follow Alkauskas, Yan and Van de Walle (Phys. Rev. B 90, 075202), on each method's anharmonic curves. All take HSE06's electron–phonon coupling with the bands within 26 meV of the edge, uncorrected for the cell's charge, and a point charge's Sommerfeld factor at HSE06's harmonic mean mass. That analysis is by our own code. There is no spin–orbit coupling, dispersion term, vibrational entropy or narrowing of the gap by vibrations.", "lab_check": {"result": "This kind missed most of the marks that were set before it was compared with measurements. Only its levels passed. The figures are HSE06's, mostly for Si, Ge and GaN, and no gate oxide or silicon nitride was checked.", "levels": "Passed in HSE06 and DD-r²SCAN, and missed in the other two. 55 of 57 were found, and missed by 0.13 eV on average (10% of the gap), and by up to 0.67. DD-r²SCAN's missed by 0.13, HISS's by 0.18 and r²SCAN's by 0.28. Differences within a host missed by 0.14 eV, which is 90% of their mean size, though those over 0.2 eV had the right sign in 93% of pairs. The only three in oxides (Ga₂O₃ and ZnO) were all about 0.4 eV too shallow (34 to 71% of their depth). HSE06's gaps of GaN and AlN are 8% too narrow, and the other hybrids' 5 to 16% too wide. Oxides' gaps may be further off.", "relaxation_energies": "Missed. 20 were too large by 0.17 eV on average (53% of the measured mean), as an offset and not a factor, and the other hybrids' were larger still. In GaN about 0.07 eV of that comes from how the measured ones are defined. Changes within a host were good to 28%, and those over 0.1 eV had the right sign in 96% of pairs. Ten phonon energies were 37% too low, largely as they leave out the ions beyond the cell.", "light": "Missed. All 16 energies were too low, by 0.45 eV on average (17%; DD-r²SCAN's missed by 12% and HISS's by 11%) and by up to 1.3 in ZnO, though changes over 0.2 eV within a host all had the right sign. Ten widths in GaN were within 11% on average, but their order was unreliable.", "cross_sections": "Missed badly. 30 of 44 got a value. The 16 that release under three times their relaxation energy were off by a median factor of 10, and by up to 10⁵. The other 14 were off by a median factor of about 6,000, and by up to 10¹⁰ or more, nearly all too low, as were all 7 at attractive centres.", "barriers": "Missed. The cross-sections' own had a value for only 11, which missed by 0.02 eV on average, or as much as their size. Of the 16 classical barriers on the curves, 8 were under 0.1 eV, and the rest were 0.12 to 2.3 eV. So a high barrier or a small cross-section here doesn't show that the real capture is slow."}, "known_error": "A random sample, of 69 levels of 25 defects, was repeated in HSE06 in a cell about twice as large, at one k-point. In gaps over 2 eV the levels moved by 0.3% of the gap on average, the relaxation energies by 1.5% of their mean and the barriers by 5% of theirs. In narrower gaps those were 1.3%, 7% and 27%, the last mostly in a few cases. Cross-sections typically moved under twofold, but at worst by over 10⁵ (in Ge). By the later, fuller set of those repeats, about one in nine distances between the minima, and one in seven Huang–Rhys factors, moved by 10% or more. Searching 26 crossings in all coordinates changed their barriers by about 20% of their mean, and lowered 5 by over 0.1 eV. In a small cell, VASP's HSE06 repeated 172 sums of the two relaxation energies to 0.3% of their mean in the wider gaps, and to 0.5% in the narrower. In one more it ended in another electronic state, and was 55% higher. A barrier that rests on an extended curve is rough. Searching 61 defects again, with three times the random moves, found a lower state at 7 of their 183 stable charges (4%).", "definitions": "Q is the mass-weighted distance along the straight line from the higher charge's minimum (x = 0) to the lower's (x = 1). A charge's relaxation energy is its energy at the other's structure above its own minimum. Its phonon energy is from the cell's curvature along Q about that minimum, and its Huang–Rhys factor counts the phonons in its relaxation. A barrier on the curves is the least classical energy at which the two states meet, with the carrier at its band's edge. Tunnelling or a crossing off the line can make a real activation energy far lower, and a repulsive centre's field adds to it. Marcus's is (released − λ)²/4λ, for the mean relaxation energy λ, where the two are within twofold. A capture is inverted if it releases more than the final charge's relaxation energy. Light's energies are vertical ones, between the level and that band's edge. They're given where they lie in the gap and both charges keep the carrier on the defect, and don't show that it glows. A width is at half height, for a Gaussian. It takes one vibration along the line for all those in the cell, and so is narrower than they would give wherever soft and stiff ones both take part. A cross-section is for direct capture by many phonons alone, into one final structure, and is the coefficient over √(3kT/m), with the density-of-states mass. It leaves out capture through excited or hydrogen-like states, other vibrations, Auger capture and light, so a real one can be far larger. The carrier is taken to be in its band, though many oxides trap holes by themselves. A host's atom between the sites, with an empty site beside it, has sometimes just swung aside by about 1 Å, with its bonds whole. A small v is a vacancy.", "notes_with_values_in_HSE06_unless_they_name_another_method": ["Some of these results are doubtful; see the notes after them."], "band_gap_eV": {"HSE06": 5.59, "DD-r²SCAN": 6.65, "HISS": 6.62, "r²SCAN": 4.91}, "level_above_valence_band_eV": {"HSE06": 2.89, "DD-r²SCAN": 3.25, "HISS": 3.01, "r²SCAN": 2.57}, "distance_between_the_minima_u½Å": {"HSE06": 1.08, "DD-r²SCAN": 1.1, "HISS": 1.09, "r²SCAN": 1.08}, "longest_move_of_an_atom_Å": {"HSE06": 0.11, "DD-r²SCAN": 0.11, "HISS": 0.11, "r²SCAN": 0.1}, "part_of_each_relaxation_energy_from_ions_beyond_the_cell_eV": 0.2, "states": [{"charge": 2, "net_spin_μB": 0, "structure_in_HSE06": "One Si lies on a 4-fold site of Al, with 4 N at 1.76 to 1.79 Å. Those two atoms are 3.14 Å apart.", "relaxation_energy_eV": {"HSE06": 0.86, "DD-r²SCAN": 0.91, "HISS": 0.95, "r²SCAN": 0.79}, "phonon_energy_meV": {"HSE06": 72, "DD-r²SCAN": 73, "HISS": 76, "r²SCAN": 68}, "Huang_Rhys_factor": {"HSE06": 11.0, "DD-r²SCAN": 11.0, "HISS": 12.0, "r²SCAN": 11.0}}, {"charge": 1, "net_spin_μB": 1, "structure_in_HSE06": "One Ti lies on a 4-fold site of Al, with 4 N at 1.95 to 2.06 Å. One Si lies on a 4-fold site of Al, with 4 N at 1.75 to 1.78 Å. Those two atoms are 3.18 Å apart.", "relaxation_energy_eV": {"HSE06": 0.85, "DD-r²SCAN": 0.91, "HISS": 0.96, "r²SCAN": 0.78}, "phonon_energy_meV": {"HSE06": 67, "DD-r²SCAN": 68, "HISS": 71, "r²SCAN": 63}, "Huang_Rhys_factor": {"HSE06": 12.0, "DD-r²SCAN": 12.0, "HISS": 12.0, "r²SCAN": 11.0}}], "electron_capture": {"reaction": "Si_Al–Ti_Al(+2) + e⁻ → Si_Al–Ti_Al(+1)", "centre": "attractive", "energy_released_eV": {"HSE06": 2.71, "DD-r²SCAN": 3.39, "HISS": 3.61, "r²SCAN": 2.34}, "barrier_rests_on_an_extended_curve_in": "HSE06, DD-r²SCAN, HISS and r²SCAN", "Marcus's_barrier_eV": {"HSE06": 1.0, "DD-r²SCAN": 1.71, "HISS": 1.85, "r²SCAN": 0.76}, "emitted_light_eV": {"HSE06": 1.85, "DD-r²SCAN": 2.49, "HISS": 2.65, "r²SCAN": 1.55}, "its_width_at_0_K_eV": {"HSE06": 0.61, "DD-r²SCAN": 0.63, "HISS": 0.66, "r²SCAN": 0.58}, "absorbed_light_that_frees_the_carrier_eV": {"HSE06": 3.57, "DD-r²SCAN": 4.3, "HISS": 4.56, "r²SCAN": 3.13}, "doubts_on_the_cross_section": "In HSE06 the capture releases over three times its relaxation energy, where one vibration gives far too little, and other routes usually take over. With the coupling at Si_Al–Ti_Al(+2) instead, HSE06 gives 5.5e-22 cm². An attractive centre often captures much faster through its hydrogen-like states.", "direct_multiphonon_cross_section_at_300_K_cm²": {"HSE06": 6.2e-20, "DD-r²SCAN": 1.8e-23, "HISS": 6.5e-24, "r²SCAN": 1.1e-18}, "its_range_among_the_hybrids_in_decades": 4.0, "in_HSE06": {"coupling_eV_per_u½Å": 0.066, "coupling_taken_at": "Si_Al–Ti_Al(+1)", "Sommerfeld_factor_at_300_K": 22.0, "coefficient_at_300_K_cm³_per_s": 1.3e-12, "cross_section_cm²": {"150 K": 6.8e-20, "450 K": 1.3e-19}, "its_activation_energy_near_300_K_eV": 0.02}}, "hole_capture": {"reaction": "Si_Al–Ti_Al(+1) + h⁺ → Si_Al–Ti_Al(+2)", "centre": "repulsive", "energy_released_eV": {"HSE06": 2.89, "DD-r²SCAN": 3.25, "HISS": 3.01, "r²SCAN": 2.57}, "Marcus's_barrier_eV": {"HSE06": 1.21, "DD-r²SCAN": 1.52, "HISS": 1.1, "r²SCAN": 1.01}, "emitted_light_eV": {"HSE06": 2.03, "DD-r²SCAN": 2.35, "HISS": 2.05, "r²SCAN": 1.78}, "its_width_at_0_K_eV": {"HSE06": 0.6, "DD-r²SCAN": 0.62, "HISS": 0.64, "r²SCAN": 0.57}, "absorbed_light_that_frees_the_carrier_eV": {"HSE06": 3.74, "DD-r²SCAN": 4.16, "HISS": 3.96, "r²SCAN": 3.35}, "doubts_on_the_cross_section": "In HSE06 the capture releases over three times its relaxation energy, where one vibration gives far too little, and other routes usually take over.", "direct_multiphonon_cross_section_at_300_K_cm²": {"HSE06": "under 1e-24", "DD-r²SCAN": "under 1e-24", "HISS": "under 1e-24", "r²SCAN": "under 1e-24"}, "in_HSE06": {"coupling_eV_per_u½Å": 0.0062, "coupling_taken_at": "Si_Al–Ti_Al(+2)", "Sommerfeld_factor_at_300_K": 0.0011}}, "agreement_between_methods": {"the_level_lies": {"in the gap's upper half": "HSE06 and r²SCAN", "in the gap's lower half": "DD-r²SCAN and HISS"}, "the_lower_barrier_on_the_curves_is": {"the electron's": "HSE06 and r²SCAN", "the hole's": "DD-r²SCAN and HISS"}, "the_electron's_capture_is": {"inverted": "HSE06, DD-r²SCAN, HISS and r²SCAN"}, "the_hole's_capture_is": {"inverted": "HSE06, DD-r²SCAN, HISS and r²SCAN"}, "range_of_λ_among_the_hybrids_as_percent_of_its_mean": 11}, "atoms_in_HSE06": {"orbital_that_takes_the_carrier": "By Löwdin's projections at x = 0.5 and one k-point, which can make like atoms differ, it has 83% on Ti1 (mostly d), and 0% on the half of the atoms that is furthest from the defect.", "bonds_and_near_distances_that_change_most_Å_from_+2_to_+1": ["N7–Ti1 1.909 → 2.055", "N8–Ti1 2.987 → 2.883", "N4–Ti1 1.970 → 2.062", "N5–Ti1 1.891 → 1.973", "Al1–N7 1.941 → 1.883", "N6–Ti1 1.896 → 1.952"], "columns": "atom | place at x = 0, in Å from the defect's middle | move to x = 1, in Å | moments at x = 0 and 1, in μB | Bader charges likewise", "nearest_atoms": ["Ti1 | -0.79 1.36 -0.03 | -0.01 0.03 -0.07 | 0.00 0.82 | 2.13 1.85", "Si1 | 0.79 -1.36 0.03 | 0.01 0.00 0.00 | 0.00 0.01 | 3.13 3.13", "N1 | 2.24 -2.18 -0.54 | 0.01 -0.03 0.00 | 0.00 0.00 | -2.45 -2.46", "N2 | -0.68 -2.17 -0.54 | 0.00 -0.01 0.00 | 0.00 0.00 | -2.46 -2.46", "N3 | 0.77 -1.33 1.80 | 0.00 0.00 0.00 | 0.00 0.00 | -2.46 -2.46", "N4 | 0.81 0.33 -0.55 | 0.06 -0.05 -0.02 | 0.00 0.02 | -2.25 -2.34", "N5 | -2.36 0.46 -0.57 | -0.07 -0.06 -0.04 | 0.00 0.02 | -2.18 -2.30", "N6 | -0.78 3.18 -0.58 | 0.00 0.11 -0.01 | 0.00 0.00 | -2.19 -2.29", "N7 | -0.79 1.36 1.88 | 0.01 0.01 0.07 | 0.00 0.03 | -2.19 -2.33", "N8 | -0.77 1.36 -3.02 | 0.00 0.00 0.03 | 0.00 0.00 | -2.48 -2.48", "Al1 | -0.79 3.20 2.52 | 0.00 -0.02 0.00 | 0.00 0.01 | 2.48 2.48"]}, "curves_in_HSE06": {"columns": "x | Q in u½Å | the cell's energy in eV above its own minimum, of Si_Al–Ti_Al(+2) | of Si_Al–Ti_Al(+1). Brackets mark a point that the curve leaves out, as one charge's electrons are changing their state there or before it, and a dash one that wasn't obtained.", "points": ["-1.75 | -1.89 | 2.621 | –", "-1.31 | -1.42 | 1.418 | –", "-0.89 | -0.96 | 0.617 | (2.417)", "-0.45 | -0.49 | 0.151 | 1.400", "0.00 | 0.00 | 0.000 | 0.653", "0.25 | 0.27 | 0.044 | 0.363", "0.50 | 0.54 | 0.172 | 0.159", "0.75 | 0.81 | 0.378 | 0.039", "1.00 | 1.08 | 0.658 | 0.000", "1.47 | 1.59 | 1.368 | 0.134", "2.00 | 2.16 | 2.424 | 0.589", "2.56 | 2.77 | 3.792 | 1.389", "3.16 | 3.41 | 5.527 | 2.587"]}, "host_crystal": {"primitive_cell_Å": ["3.1071 0.0000 0.0000", "-1.5536 2.6908 0.0000", "0.0000 0.0000 4.9789"], "supercell_matrix": [[-4, 0, 0], [1, -2, 2], [2, 5, 0]], "nearest_image_Å": 12.4, "means_over_directions_in_r²SCAN": {"optical_permittivity": 4.24, "static_permittivity": 8.23, "mean_longitudinal_optical_phonon_meV": 113}, "masses_of_one_band_and_valley_in_HSE06": {"electron": {"density_of_states": 0.3, "harmonic_mean": 0.3}, "hole": {"density_of_states": 1.6, "harmonic_mean": 0.64}}}, "notes_on_the_results": {"notes_with_values_in_HSE06_unless_they_name_another_method": ["In the search for starts this pair at +2 lay above its separated parts at every Fermi level, so there it isn't bound, and would last only while they can't move."]}, "run_times": ["HSE06 relaxation and search for lower electronic states in our DFT code, 3 runs (160 atoms): 22 to 28 s each on one H100.", "HSE06 in our DFT code: both charges' relaxations, the points of both curves, and the searches for lower electronic states (160 atoms): 142 s on one H100.", "HSE06 relaxation of the perfect supercell, and band edges in the primitive cell, in our DFT code (160 atoms): 16 s on one H200.", "HSE06 electron–phonon couplings with the band edges in our DFT code (160 atoms): 111 s on one H100.", "DD-r²SCAN in our DFT code: both charges' relaxations, the points of both curves, and the searches for lower electronic states (160 atoms): 216 s on one H100.", "DD-r²SCAN relaxation of the perfect supercell, and band edges in the primitive cell, in our DFT code (160 atoms): 17 s on one H200.", "HISS in our DFT code: both charges' relaxations, the points of both curves, and the searches for lower electronic states (160 atoms): 220 s on one H100.", "HISS relaxation of the perfect supercell, and band edges in the primitive cell, in our DFT code (160 atoms): 34 s on one H200.", "r²SCAN in our DFT code: both charges' relaxations, the points of both curves, and the searches for lower electronic states (160 atoms): 496 s on 32 vCPUs (Intel Xeon 6975P-C).", "r²SCAN relaxation of the perfect supercell, and band edges in the primitive cell, in our DFT code (160 atoms): 12 s on one H200."]}